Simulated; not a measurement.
{"formula": "EuPdP", "space_group": "P6_3/mmc", "property": "orbital make-up of the electronic states", "method": {"name": "r²SCAN, with Löwdin's projections of the states", "program": "our DFT code", "known_error": "In our tests on 61 crystals, our DFT code and VASP agreed within 0.05 eV on a centre and 1 point on a share nine times in ten, but another choice of orbitals often changes a share by 10 to 60% of itself, and typically moves a centre by 0.1 eV, or by 0.3 for an early metal's d and 0.7 for a metal's p."}, "notes": ["Our DFT code projects the states on free atoms' orbitals, made orthogonal by Löwdin's method, and our own script averages over energy, so counts and shares are approximate.", "A shell's centre is the mean energy of the middle 80% of its filled states, over all its element's atoms, and its marks are the means around their 10% and 90% points. Its count includes its share of the bonds, so a formally empty shell has one too.", "Energies are from the Fermi level, and states are counted down to −12 eV, or −17 for Eu 5d and P 3p. A shell may have gaps between its marks, so its centre is a mean and needn't be a level. Weight in a distant band can pull a mark far out, and the centre too.", "Densities of states are of both spins, and are converged to about 5%, except beside narrow peaks and in dips. Those at the Fermi level are averaged over about 0.1 eV, so beside a steep edge they take in its tail.", "The rest of the states lies in shells that aren't named, such as most elements' outer s, or in no orbital, as between the atoms. Most metals' empty p shells aren't projected on, so their neighbours' counts and shares take in part of that weight.", "The d shell of Eu is wide enough to take in part of the neighbours' states, so its weight in the filled states and at the Fermi level can be too high.", "These states are calculated without spin–orbit coupling, which would split Eu 4f.", "The remaining notes are on the crystal's structure and ground state.", "r²SCAN puts Eu's filled 4f levels too high, which narrows the gap of a compound of divalent Eu or closes it, and its volume can be 5% too small. It also binds trivalent Eu too weakly, by about 0.6 eV for each Eu atom beyond its usual error, in our test against measurement.", "r²SCAN can choose the wrong magnetic order in a metal."], "caution": "The crystal's structure or ground state is in some doubt; see the notes after the results.", "values": {"filled_shells": {"Eu 5d": {"electrons_per_atom": 1.6, "centre_eV": null, "lower_mark_eV": null, "upper_mark_eV": -0.5}, "Eu 4f": {"electrons_per_atom": 6.7, "centre_eV": -0.34, "lower_mark_eV": -0.6, "upper_mark_eV": -0.1}, "Pd 4d": {"electrons_per_atom": 9.2, "centre_eV": -3.32, "lower_mark_eV": -4.9, "upper_mark_eV": -1.4}, "P 3p": {"electrons_per_atom": 3.8, "centre_eV": -2.99, "lower_mark_eV": -5.1, "upper_mark_eV": -0.6}}, "states_at_the_fermi_level_per_eV_per_atom": 1.26, "mean_states_per_eV_per_atom_in_ranges_from_the_fermi_level": {"−1.5 to 0 eV": 2.12, "−0.3 to 0 eV": 3.26, "0 to 0.3 eV": 0.53, "0 to 1.5 eV": 0.33}, "shares_at_the_fermi_level_percent": {"Eu 4f": 69, "P 3p": 13, "Pd 4d": 9, "Eu 5d": 7, "the rest": 2}, "states_at_the_fermi_level_per_eV_per_atom_of_its_element": {"Eu 5d": 0.25, "Eu 4f": 2.62, "Pd 4d": 0.34, "P 3p": 0.47}}, "structure": {"cell": {"a": 4.145, "c": 8.327}, "sites": [["Eu", "2a", 0, 0, 0], ["Pd", "2c", "1/3", "2/3", 0.25], ["P", "2d", "1/3", "2/3", 0.75]], "relaxed_in": "r²SCAN", "starting_structure": "a calculated one from the Materials Project"}, "ground_state": {"method": "r²SCAN", "program": "our DFT code", "energy_above_hull_meV_per_atom": 0, "magnetic_order": "ferromagnetic", "kind_of_order_is_decided_in_this_method": false}, "notes_on_the_results": {"notes": ["Part of Eu 5d lies far down, among the s bands, which pull its lower mark down to −9.5 eV, and can pull its centre too, which comes out at −3.13 eV, so neither is given as a value.", "Within 1.5 eV of the Fermi level the density of states, per eV and atom and averaged over about 0.1 eV, is highest (6.18) at −0.40 eV. It stays above half of that from −0.53 to −0.12 eV. Within 1.5 eV of the Fermi level it is lowest (0.22) at +0.55 eV.", "The remaining notes are on the crystal's structure and ground state.", "Learned potentials relaxed some other structures of this formula and put them higher, and DFT didn't calculate them, so one may still be lower.", "The magnetic order is undecided, since the lowest states are too close to rank with confidence."]}, "run_times": {"this_property": ["Our DFT code, r²SCAN single point with density of states, 2 runs (6 atoms, 2,592-point k-mesh for the density of states, spin-polarised): 18 s (500 k-points) and 32 s (1,575 k-points) on 16 vCPUs."]}}